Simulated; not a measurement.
{"formula": "ScHfZn2", "space_group": "P4/mmm", "property": "plasma frequency and Fermi velocity", "method": {"name": "r²SCAN", "program": "The DFT code and BoltzTraP2 26.3.1", "known_error": "In our tests on 28 metals, its plasma frequencies missed the measured ones by 13% in the median and were mostly too high, most of all in the magnets Fe and FeSn, at 1.7 and 2.6 times the measured."}, "notes": ["BoltzTraP2 interpolated the bands from 240 irreducible k-points. The sums over the Fermi surface are at 300 K, without spin–orbit coupling, averaged over magnetic domains. The plasma frequency is Drude's, unscreened. All electrons are taken to have one mean free path λ, which isn't calculated. Correlations that make electrons heavier are left out.", "These are the figures of the magnetic order that is given, and can change much with that order."], "structure": {"cell": {"a": 3.279, "c": 6.702}, "sites": [["Sc", "1a", 0, 0, 0], ["Hf", "1b", 0, 0, 0.5], ["Zn", "2h", 0.5, 0.5, 0.2498]], "relaxed_in": "r²SCAN", "starting_structure": "a calculated one from the Alexandria database"}, "values": {"plasma_frequency_eV": 3.5, "rms_fermi_velocity_1e5_m_per_s": 3.68, "resistivity_times_mean_free_path_1e-16_ohm_m2": 16.2, "lowest_plasma_frequency_eV": 3.29, "highest_plasma_frequency_eV": 3.61, "resistivity_times_mean_free_path_along_best_axis_1e-16_ohm_m2": 15.4, "resistivity_times_mean_free_path_along_worst_axis_1e-16_ohm_m2": 18.3}, "ground_state": {"method": "r²SCAN", "program": "dft", "energy_above_hull_meV_per_atom": 18, "magnetic_order": "antiferromagnetic"}, "notes_on_the_results": {"notes": ["The plasma frequency is 3.61 eV in the ab plane and 3.29 along c, with a root mean square of 3.50. On their own k-mesh, these sums have 0.62 states per eV and atom at the Fermi level.", "The resistivity times λ is 15.4 × 10⁻¹⁶ Ω m² in the ab plane and 18.3 along c, with a harmonic mean of 16.2.", "The remaining notes are on the crystal's structure and ground state.", "Each spin is spread over several atoms or lies between them. The spin density's absolute value adds up to 0.46 μB per formula unit, and the moments within atomic spheres, without their signs, to 0.24. The state that counts as parallel spins has a net moment of 0.30 μB per formula unit. DFT often gives a metal weak moments that the real one lacks, so this one's may not be real."]}, "run_times": {"this_property": ["r²SCAN single point with band energies, 3 runs (8 atoms, 1,372 k-points, spin-polarised): from 1.7 min (bands at 99 k-points) to 2.7 min (bands at 320 k-points) on 4 vCPUs (Intel Xeon), summing to 6.2 min.", "BoltzTraP2, band interpolation and Boltzmann transport, 2 runs (8 atoms, 12 bands): 4 s (240 irreducible k-points) and 5 s (99 irreducible k-points) on 4 vCPUs (Intel Xeon).", "Together these used 25 vCPU-minutes."]}}